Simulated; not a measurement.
{"defect": "interstitial In", "place": "3.7 Å into the amorphous SiO₂ from interface 2, amorphous InGaZnO₄ over amorphous SiO₂", "stack": "amorphous SiO₂ on amorphous InGaZnO₄ (model 2)", "series": ["interstitial In in a stack of amorphous SiO₂ on amorphous InGaZnO₄ (model 2), by its depth at interface 1, amorphous InGaZnO₄ under amorphous SiO₂"], "model": "The clean cell has 245 atoms and is 11.0 × 11.0 Å in the plane. It repeats 14 Å of amorphous InGaZnO₄ and 13 Å of amorphous SiO₂, with no vacuum. The periodic stack has 14 Å of amorphous InGaZnO₄ and 13 Å of amorphous SiO₂, with two abrupt interfaces and no hydrogen. Both glasses were melted and quenched together, with walls to keep their cations from mixing, on the learned potential NEP89, and then annealed on the learned potential PET-MAD, while a restraint kept the layers from polarising along the normal. This one was chosen from 8 that r²SCAN relaxed, by their energies, gaps, built-in fields and odd coordinations. r²SCAN aged it by keeping whichever of 280 local disturbances lowered it, and relaxed its atoms and its period at a fixed area. It is one model of many possible local structures.", "method": "Plane-wave PAW DFT in our DFT code, with waves that fade out about a cutoff of 510 eV and end at 561, the one k-point (¼, ¼, ¼) and 0.01 eV of Gaussian smearing. The meta-GGA r²SCAN and the screened hybrid HSE06 each relaxed all the atoms, at a fixed lattice. The learned potential PET-MAD, which knows no charge, relaxed 116 starts near this site and proposed 28 forms. Rough neutral single points, and then the relaxed states' orbitals, suggested which charges could be stable with the Fermi level between about -0.9 and 4.2 eV on HSE06's scale below. No charge past ±4 was tried, nor past ±2 in a cell that differs from the clean one only by an O atom or an added H. r²SCAN relaxed the likeliest forms, and some that were built by rule, with the charge +3, +2, +1 or 0. In each charge that it held, it also relaxed any new form among the lowest two that another learned potential found from those forms and 32 or more distortions. That search had two rounds, whose starts and forms are counted together, repeats included. The second had more and other distortions, and handed up to twice as many forms to r²SCAN. In the end, in the model of the images, one Gaussian and its dipole were replaced, unless that gave a lower energy, by three Gaussian charges of either sign, at the defect's centre and 4 Å above and below it, which add up to its own and are fitted to the far atoms' potential. The forms were then ranked again. HSE06 relaxed the lowest of them and further starts, with the charge +3, +2 or +1. Each charge's lowest state was then solved again, in every functional, with a free spin and a search for lower electronic states. A charge counts only if it stays at the defect. Its periodic images are removed by this study's own solution of Komsa and Pasquarello's model, with a Gaussian charge and a fitted dipole between layers of calculated permittivity, lined up at the far atoms. As a check, HSE06 relaxed each state again in a cell of twice the area, without that search. A layer's band edges are calculated apart, in the same functional on a k-mesh, and lined up by the potential at its inner atoms. They are the bulk material's, and lack a thin layer's confinement, though a monolayer's are those of the lone sheet. A crystal's have r²SCAN's shift from spin–orbit coupling, which nothing else has, and a glass's lie in the tails of its bands. No energy has vibrations or temperature.", "known_errors": "Against 10 measured levels of dangling bonds at Si and SiC under SiO₂, HSE06 was 0.58 eV off on average (28% of the gap). That failed our check, as it did no better between like cases than predicting no change. On Si its +1/0 levels were on average 0.31 eV too low (28%), and its 0/−1 levels 0.13 eV too high (12%). On SiC those of a C adatom over a second-layer C, which may not be the measured centre, were 2.01 eV too high (62%). Against 46 measured levels of main-group defects in bulk crystals, placed in the middle of such stacks' channels, HSE06 gave a value for 43, and was 0.13 eV off on average (7% of the gap). That missed our marks, but beat predicting no change between like cases. Against 24 measured levels of transition metals placed likewise, HSE06 was 0.18 eV off on average (13% of the gap). That passed our check. Against 9 measured levels in insulators, which are less surely assigned, HSE06 gave a value for 7, and was 0.54 eV off on average (8% of the insulator's calculated gap), mostly too low. That missed our marks, but beat predicting no change between like cases. Against 36 measured valence offsets at insulators, HSE06 was 0.73 eV off on average (36% of their size), mostly too low. That missed our marks, but beat predicting no change between like cases. HSE06's isotropic hyperfine couplings were a median of 22% from 9 measured ones. That missed our marks, but beat predicting no change between like cases. This stack's HSE06 barrier for holes from amorphous InGaZnO₄ into amorphous SiO₂, as a mean over its interfaces, is 0.48 eV (30%) under one laboratory's measurement. A 4×4 k-mesh moved r²SCAN's formation energies of seven defects by up to 0.03 eV (about 1%) in a stack on Si that is 12 Å wide, and a Si vacancy's by 0.18 eV (about 5%) in one of 11 Å. The search for forms had one round unless the method says two, and it can miss a lower one, above all in a glass. After one round, a harder search put some charge over 0.1 eV lower in r²SCAN in 18 of 70 random defects, by 0.55 eV on average (19% of those formation energies) and up to 1.3. After two, a third round did so in 8 of 50 others, by 0.47 eV on average (23% of those formation energies) and up to 1.0. A state with fewer than two unpaired electrons had our DFT code's light search for lower electronic states, and its standard one lowered none of 180 such states. In 139 defects, VASP's r²SCAN levels on the same structures differed by 0.02 eV on average (0.8% of the first layer's HSE06 gap).", "notes": ["In HSE06 these atoms have left their sites in the clean stack, by up to 1.7 Å: in charge +3, O91, Si172 and O189; in charge +2, O189. The energies and levels of such a charge include that rearrangement.", "In HSE06's charge +3 the stack has rebonded well beyond the defect, and an atom over 5 Å away has moved by over 1 Å. Its energy and levels include that rearrangement.", "In HSE06 the far atoms' potential fits the model of charge +3 poorly, so its correction is less sure.", "The defect may have further levels in its own layer's wider gap, since a charge whose orbital lies in the bands of amorphous InGaZnO₄ can't be kept on it here."], "conventions": "Edges, levels and orbitals count from each functional's own valence edge of amorphous InGaZnO₄, where that layer comes nearest to the defect. A formation energy has the Fermi level there, and exchanges atoms with tetragonal In. A solid element has its r²SCAN structure, a dense k-mesh, and no spin unless it's Cr, Mn, Fe, Co or Ni. A hybrid's energy for a metal is a doubtful zero, as the program often warned there of an unstable state, and its search lowered Co and Ni by 0.1 to 0.3 eV an atom. Atoms keep their numbers in the clean stack. The near atoms' places count from the defect's centre, with z across the layers. Each is at its periodic image nearest that, so a bond may cross the cell's edge. An IAO charge is an atom's charge in our DFT code's intrinsic atomic orbitals. A distortion includes any shift of whole layers against each other, which so small a cell can exaggerate.", "band_edges_eV": {"HSE06": {"amorphous InGaZnO₄": {"valence": 0.0, "conduction": 2.62}, "amorphous SiO₂": {"valence": -0.93, "conduction": 6.54}}, "HISS": {"amorphous InGaZnO₄": {"valence": 0.0, "conduction": 3.55}, "amorphous SiO₂": {"valence": -1.08, "conduction": 7.46}}, "TASK": {"amorphous InGaZnO₄": {"valence": 0.0, "conduction": 2.47}, "amorphous SiO₂": {"valence": -1.15, "conduction": 7.35}}, "r²SCAN": {"amorphous InGaZnO₄": {"valence": 0.0, "conduction": 1.51}, "amorphous SiO₂": {"valence": -0.91, "conduction": 5.45}}}, "lowest held charges as the Fermi level rises through the gap of amorphous InGaZnO₄": {"HSE06": ["+3", "+1"], "HISS": ["+3", "+1"], "TASK": ["+3", "+1"], "r²SCAN": ["+3", "+1"]}, "charge_transition_levels": [{"charges": "+3/+2", "eV": {"HSE06": 2.4, "HISS": 2.85, "TASK": 1.76, "r²SCAN": 1.44}, "against amorphous InGaZnO₄": {"in the gap": ["HSE06", "HISS", "TASK", "r²SCAN"]}, "in_HSE06": {"both_charges_can_be_the_lowest": false, "mass_weighted_distortion_angstrom_root_u": 21.2, "note": "The two charges differ in their bonds, so the distortion and any relaxation energy include that rebonding, which may have a barrier.", "from the edges of amorphous InGaZnO₄, eV": {"over_valence": 2.4, "under_conduction": 0.22}, "from the edges of amorphous SiO₂, eV": {"over_valence": 3.33, "under_conduction": 4.14}, "at the fixed atoms of charge +2": {"vertical_level_eV": -0.22, "relaxation_energy_eV": 2.62}, "eV in a cell of twice the area": 2.3}}, {"charges": "+3/+1", "eV": {"HSE06": 2.04, "HISS": 2.61, "TASK": 1.23, "r²SCAN": 1.11}, "against amorphous InGaZnO₄": {"in the gap": ["HSE06", "HISS", "TASK", "r²SCAN"]}, "in_HSE06": {"both_charges_can_be_the_lowest": true, "mass_weighted_distortion_angstrom_root_u": 29.3, "note": "The two charges differ in their bonds, so the distortion and any relaxation energy include that rebonding, which may have a barrier.", "from the edges of amorphous InGaZnO₄, eV": {"over_valence": 2.04, "under_conduction": 0.59}, "from the edges of amorphous SiO₂, eV": {"over_valence": 2.97, "under_conduction": 4.51}, "eV in a cell of twice the area": 1.98}}, {"charges": "+2/+1", "eV": {"HSE06": 1.67, "HISS": 2.36, "TASK": 0.7, "r²SCAN": 0.77}, "against amorphous InGaZnO₄": {"in the gap": ["HSE06", "HISS", "TASK", "r²SCAN"]}, "in_HSE06": {"both_charges_can_be_the_lowest": false, "mass_weighted_distortion_angstrom_root_u": 19.0, "note": "The two charges differ in their bonds, so the distortion and any relaxation energy include that rebonding, which may have a barrier.", "from the edges of amorphous InGaZnO₄, eV": {"over_valence": 1.67, "under_conduction": 0.95}, "from the edges of amorphous SiO₂, eV": {"over_valence": 2.6, "under_conduction": 4.87}, "at the fixed atoms of charge +1": {"vertical_level_eV": -0.4, "relaxation_energy_eV": 2.07}, "eV in a cell of twice the area": 1.67}}], "U = E(q+1) + E(q−1) − 2E(q), in eV, by q": {"+2": {"HSE06": -0.73, "HISS": -0.49, "TASK": -1.06, "r²SCAN": -0.67}}, "charge_states": [{"charge": "+3", "formation_energy_eV": {"HSE06": -7.07, "HISS": -8.7, "r²SCAN": -4.61}, "in_HSE06": {"net_spin_moment_mu_B": 0, "atoms": [{"atom": "In246", "bonds_angstrom": {"O91": 1.955, "O206": 2.088, "O64": 2.107, "O83": 2.117}, "bond_angles_degrees": [70.3, 80.2, 111.0, 118.8, 122.3, 146.4], "iao_charge": 1.39}, {"atom": "Ga9", "bonds_angstrom": {"O189": 1.822, "O103": 1.845, "O121": 1.847, "O81": 1.867}, "bond_angles_degrees": [92.1, 101.9, 103.2, 108.0, 115.3, 136.6], "iao_charge": 1.1, "iao_charge_in_the_clean_stack": 1.05}, {"atom": "O83", "bonds_angstrom": {"Si142": 1.714, "In246": 2.117, "In22": 2.262}, "bond_angles_degrees": [103.1, 107.1, 128.3], "iao_charge": -0.86, "iao_charge_in_the_clean_stack": -0.85}, {"atom": "In34", "bonds_angstrom": {"O98": 2.027, "O222": 2.113, "O78": 2.139, "O183": 2.21, "O82": 2.44}, "iao_charge": 1.3, "iao_charge_in_the_clean_stack": 1.29}, {"atom": "O192", "bonds_angstrom": {"Si158": 1.603, "In23": 2.291, "In36": 2.46}, "bond_angles_degrees": [89.7, 97.1, 100.2], "iao_charge": -0.9, "iao_charge_in_the_clean_stack": -0.91}, {"atom": "Zn41", "bonds_angstrom": {"O219": 1.869, "O189": 1.893, "O228": 2.129, "O139": 2.146}, "bond_angles_degrees": [85.5, 90.1, 97.2, 103.9, 123.8, 141.4], "iao_charge": 1.5, "iao_charge_in_the_clean_stack": 1.5}, {"atom": "O61", "bonds_angstrom": {"Si148": 1.609, "Si142": 1.662}, "bond_angles_degrees": [161.0], "iao_charge": -0.92, "iao_charge_in_the_clean_stack": -0.96}, {"atom": "Zn45", "bonds_angstrom": {"O228": 1.935, "O63": 1.948, "O72": 1.992, "O187": 2.025}, "bond_angles_degrees": [85.5, 97.7, 108.0, 114.7, 125.4, 128.4], "iao_charge": 1.51, "iao_charge_in_the_clean_stack": 1.5}], "new_bonds_angstrom": {"In36–O192": 2.46, "Zn41–O228": 2.13, "Zn46–O88": 2.04, "O64–In246": 2.11, "O83–In246": 2.12, "O91–In246": 1.96, "O104–Si172": 1.75, "Si142–O189": 1.77, "O206–In246": 2.09}, "broken_bonds_angstrom": {"Ga9–O83": 2.54, "In34–O192": 2.72, "Zn41–O61": 3.25, "Zn45–O189": 4.02, "Zn46–O228": 3.38, "Zn54–O189": 3.26, "Zn57–O88": 2.54, "O91–Si172": 4.75}, "largest_move_of_a_host_atom_angstrom": {"within 5 Å": 1.64, "beyond": 1.56}, "included_correction_for_periodic_images_eV": 1.3, "near_atoms_angstrom": {"In246": [-0.09, 1.4, 0.57], "O91": [0.65, 0.91, -1.17], "O206": [-1.57, 0.27, 1.52], "O229": [-1.96, 1.54, -1.9], "O108": [2.34, -1.34, 1.66], "Si169": [1.58, 1.7, -2.2], "O83": [0.32, 1.89, 2.59], "O67": [2.86, 1.17, 1.01], "O112": [0.22, -3.03, 1.29], "Si175": [-3.17, 0.15, 1.18], "O130": [0.33, -1.33, -3.25], "Si146": [1.29, -2.41, 2.32], "O64": [-0.1, 3.5, 0.81], "O213": [-2.16, -1.14, -2.95], "In22": [-0.88, 0.36, 3.74], "O196": [-3.73, -1.0, 0.22], "O226": [2.81, 2.35, -1.37], "Si167": [-2.65, 0.39, -2.88], "O103": [2.57, 0.46, 3.59], "Si142": [0.27, 3.6, 2.72], "Ga9": [1.86, 1.83, 4.61], "O81": [0.64, 0.68, 5.43], "O61": [1.33, 4.83, 2.36], "O189": [1.03, 3.42, 4.3], "Si148": [2.61, -5.2, 2.42], "O121": [3.31, 2.31, 5.65], "O139": [-0.01, -4.45, 5.66], "Zn41": [1.21, 4.78, 5.61], "O228": [-0.17, 3.99, 7.02], "O187": [-0.09, 1.29, 8.29], "Si158": [-0.04, 1.09, -8.54], "Zn45": [0.92, 3.05, 8.31], "O219": [2.49, -5.37, 6.67], "O72": [2.9, 2.87, 8.35], "O192": [1.17, 1.94, -9.15], "In36": [0.18, 4.19, -9.14], "O98": [4.55, 1.68, -8.87], "O183": [1.63, -0.48, -10.62], "O63": [1.14, 4.2, 9.86], "In34": [3.38, 0.83, -10.29], "In23": [0.51, 1.34, -11.26], "O78": [4.22, -0.94, -11.15], "O222": [2.44, 1.78, -11.92], "O82": [5.06, 1.87, -11.72]}}, "change of HSE06's formation energy in a cell of twice the area, eV": 0.1, "higher_forms_without_the_electronic_search": {"r²SCAN": [{"eV_higher": 0.6, "net_spin_moment_mu_B": 0, "new_bonds_angstrom": {"Zn41–O228": 2.1, "Zn46–O88": 2.04, "Zn47–O70": 2.3, "Zn59–O131": 2.2, "O64–In246": 1.98, "O83–In246": 2.18, "Si142–O189": 1.66, "O206–In246": 2.04, "O229–In246": 2.38}, "broken_bonds_angstrom": {"Ga9–O83": 2.89, "Zn41–O61": 3.22, "Zn45–O189": 3.76, "Zn46–O228": 3.24, "Zn54–O189": 2.95, "Zn57–O88": 2.6, "Zn59–O109": 2.62, "O64–Si142": 3.0}}]}}, {"charge": "+2", "formation_energy_eV": {"HSE06": -4.66, "HISS": -5.85, "r²SCAN": -3.16}, "in_HSE06": {"net_spin_moment_mu_B": 1, "atoms": [{"atom": "In246", "bonds_angstrom": {"O206": 2.151, "O64": 2.156, "O83": 2.275}, "bond_angles_degrees": [66.7, 76.2, 106.5], "iao_charge": 0.96}, {"atom": "Zn41", "bonds_angstrom": {"O219": 1.857, "O189": 1.863, "O139": 2.133, "O228": 2.156}, "bond_angles_degrees": [85.2, 91.1, 93.1, 104.5, 119.9, 145.9], "iao_charge": 1.49, "iao_charge_in_the_clean_stack": 1.5}, {"atom": "O61", "bonds_angstrom": {"Si148": 1.596, "Si142": 1.658}, "bond_angles_degrees": [172.7], "iao_charge": -0.92, "iao_charge_in_the_clean_stack": -0.96}, {"atom": "Zn45", "bonds_angstrom": {"O228": 1.929, "O63": 1.954, "O72": 1.992, "O187": 2.027}, "bond_angles_degrees": [85.9, 96.2, 108.5, 114.5, 125.8, 129.2], "iao_charge": 1.51, "iao_charge_in_the_clean_stack": 1.5}, {"atom": "O189", "bonds_angstrom": {"Si142": 1.768, "Ga9": 1.842, "Zn41": 1.863}, "bond_angles_degrees": [105.4, 122.2, 128.9], "iao_charge": -0.98, "iao_charge_in_the_clean_stack": -1.18}, {"atom": "Zn46", "bonds_angstrom": {"O188": 1.996, "O85": 2.018, "O208": 2.019, "O88": 2.032, "O187": 2.167}, "iao_charge": 1.52, "iao_charge_in_the_clean_stack": 1.53}, {"atom": "O228", "bonds_angstrom": {"Zn45": 1.929, "Zn54": 1.963, "In26": 2.084, "Zn41": 2.156}, "bond_angles_degrees": [89.2, 101.2, 109.2, 109.9, 120.1, 121.2], "iao_charge": -1.2, "iao_charge_in_the_clean_stack": -1.16}, {"atom": "Zn54", "bonds_angstrom": {"O228": 1.963, "O188": 1.993, "O236": 2.016, "O209": 2.022}, "bond_angles_degrees": [84.4, 93.4, 96.5, 107.5, 118.7, 150.2], "iao_charge": 1.49, "iao_charge_in_the_clean_stack": 1.49}], "new_bonds_angstrom": {"Zn41–O228": 2.16, "Zn46–O88": 2.03, "O64–In246": 2.16, "O83–In246": 2.27, "Si142–O189": 1.77, "O206–In246": 2.15}, "broken_bonds_angstrom": {"Zn41–O61": 3.19, "Zn45–O189": 3.89, "Zn46–O228": 3.31, "Zn54–O189": 3.07, "Zn57–O88": 2.6}, "largest_move_of_a_host_atom_angstrom": {"within 5 Å": 1.4, "beyond": 0.98}, "hirshfeld_spins": {"In246": 0.64}, "hyperfine_couplings_MHz": [{"atom": "In246", "isotope": "In-115", "isotropic": 12059.3, "principal_values": [11968.6, 11983.9, 12225.5]}, {"atom": "O206", "isotope": "O-17", "isotropic": -82.5, "principal_values": [-107.4, -70.2, -70.0]}, {"atom": "O64", "isotope": "O-17", "isotropic": -43.1, "principal_values": [-58.8, -35.4, -35.2]}, {"atom": "O83", "isotope": "O-17", "isotropic": -36.0, "principal_values": [-49.2, -29.5, -29.4]}], "localised_orbitals": [{"eV": 0.65, "spin": "up", "filling": 1.0, "share_on_the_near_atoms": 0.93, "largest_shares": {"In246": 0.57, "O206": 0.09}}, {"eV": 2.63, "spin": "down", "filling": 0.0, "share_on_the_near_atoms": 0.7, "largest_shares": {"In246": 0.42}}], "included_correction_for_periodic_images_eV": 0.56, "near_atoms_angstrom": {"In246": [0.0, 1.19, 0.63], "O206": [-1.73, 0.51, 1.72], "O229": [-2.16, 1.29, -1.25], "O91": [0.02, 1.81, -2.38], "O112": [-0.06, -2.73, 1.23], "O226": [2.18, 1.83, -1.01], "O108": [2.21, -1.33, 1.65], "O83": [0.44, 1.79, 2.78], "O64": [0.1, 3.32, 0.91], "Si175": [-3.21, 0.0, 1.27], "O196": [-3.21, -1.26, 0.28], "Si146": [1.11, -2.36, 2.29], "O130": [0.19, -1.26, -3.23], "O67": [3.02, 1.18, 1.27], "Si169": [1.62, 1.88, -2.52], "Si167": [-2.65, 0.23, -2.48], "O213": [-2.23, -1.33, -2.58], "Si142": [0.29, 3.5, 2.79], "Ga9": [1.72, 1.74, 4.56], "O209": [-2.28, 1.83, 4.63], "O61": [1.43, 4.67, 2.5], "O189": [0.88, 3.38, 4.45], "Si148": [2.54, -5.19, 2.42], "Zn54": [-1.66, 3.02, 6.14], "O139": [-0.02, -4.51, 5.67], "Zn41": [1.2, 4.74, 5.68], "O236": [-2.54, 4.66, 5.36], "O188": [-3.05, 2.06, 7.2], "O228": [-0.23, 3.97, 7.09], "O187": [-0.09, 1.29, 8.3], "Zn45": [0.92, 3.04, 8.33], "O219": [2.48, -5.41, 6.73], "In26": [-0.84, -5.08, 7.49], "O72": [2.91, 2.86, 8.31], "Zn46": [-2.06, 1.92, 8.93], "O88": [-3.46, 0.63, 9.66], "O85": [-3.21, 3.53, 9.33], "O63": [1.19, 4.18, 9.9], "O208": [-0.92, 2.22, 10.57]}}, "change of HSE06's formation energy in a cell of twice the area, eV": -0.01}, {"charge": "+1", "formation_energy_eV": {"HSE06": -2.99, "HISS": -3.49, "r²SCAN": -2.39}, "in_HSE06": {"net_spin_moment_mu_B": 0, "atoms": [{"atom": "In246", "bonds_angstrom": {"O206": 2.401}, "iao_charge": 0.6}], "new_bonds_angstrom": {"O206–In246": 2.4}, "largest_move_of_a_host_atom_angstrom": {"within 5 Å": 0.13, "beyond": 0.08}, "localised_orbitals": [{"eV": 0.26, "spin": "both", "filling": 1.0, "share_on_the_near_atoms": 0.93, "largest_shares": {"In246": 0.61, "O206": 0.12}}], "included_correction_for_periodic_images_eV": 0.18, "near_atoms_angstrom": {"In246": [0.0, 0.0, 0.0], "O206": [-1.63, 0.34, 1.73], "O229": [-2.11, 1.26, -1.29], "O112": [0.0, -2.74, 1.27], "O91": [0.05, 1.81, -2.47], "O226": [2.27, 1.77, -1.14], "O108": [2.28, -1.43, 1.76], "O67": [2.92, 1.08, 1.21], "Si175": [-3.14, -0.09, 1.31], "O196": [-3.17, -1.34, 0.28], "O130": [0.19, -1.19, -3.28], "Si146": [1.13, -2.41, 2.39], "O64": [0.38, 3.45, 0.95], "Si169": [1.65, 1.9, -2.6], "Si167": [-2.66, 0.28, -2.55], "O213": [-2.24, -1.28, -2.66], "O83": [0.54, 2.05, 3.17]}}, "change of HSE06's formation energy in a cell of twice the area, eV": -0.01}], "charges_tried_and_not_held": {"r²SCAN": {"0": "an electron lay in the stack's own empty states, wholly or in part"}}, "agreement_of_the_functionals": {"formation_energies_of_one_sign": "3 of 3"}, "run_times": ["r²SCAN relaxation in our DFT code, 18 runs (245 to 246 atoms): 64 to 3,686 s each on 16 vCPUs (AMD EPYC, Intel Xeon).", "search of the defect's forms with the learned potential PET-MAD, 2 runs (246 atoms): 449 to 553 s each on 16 vCPUs (AMD EPYC).", "r²SCAN single point with a search for lower states in our DFT code, 4 runs (245 to 246 atoms): 119 to 226 s each on 16 vCPUs (AMD EPYC, Intel Xeon).", "r²SCAN rough single points on the proposed forms in our DFT code, 8 runs (246 atoms): 54 to 497 s each on 16 vCPUs (AMD EPYC, Intel Xeon).", "relaxations with a learned potential, and not DFT, 6 runs (246 atoms): 7 to 16 s each on one shared H100.", "HSE06 relaxation in our DFT code, 3 runs (245 to 246 atoms): 499 to 736 s each on 16 vCPUs (AMD EPYC, AMD EPYC 9755, Intel Xeon).", "HSE06 single point with a search for lower states in our DFT code (245 atoms): 36 s on one H200.", "HSE06 relaxation in our DFT code (246 atoms): 1,076 s on 32 vCPUs (AMD EPYC 9755).", "HSE06 single point with a search for lower states in our DFT code, 6 runs (246 atoms): 1,092 to 4,789 s each on 32 vCPUs (AMD EPYC, AMD EPYC 9755, Intel Xeon).", "HISS single point with a search for lower states in our DFT code, 3 runs (246 atoms): 705 to 1,521 s each on 32 vCPUs (AMD EPYC, Intel Xeon).", "HISS single point with a search for lower states in our DFT code (245 atoms): 61 s on one H200.", "TASK single point with a search for lower states in our DFT code, 4 runs (245 to 246 atoms): 170 to 478 s each on 16 vCPUs (AMD EPYC, Intel Xeon).", "HSE06 relaxation in our DFT code (490 atoms): 28 s on one H200.", "HSE06 relaxation in our DFT code, 3 runs (491 atoms): 46 to 95 s each on one H100."]}